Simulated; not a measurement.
{"material": "amorphous SiO₂/largely crystalline HfO₂ with an oxide layer of 75% Mo and 25% Ta", "family": "dipole layers between amorphous silica and largely crystalline hafnia", "design": {"dopant": "Ta", "codopant": "Mo", "share": 75}, "added_cations_1e14_per_cm2": {"Mo": 5.44, "Ta": 1.81}, "method": "Learned potentials made this structure. NEP89 quenched the two films, and PET-MAD relaxed them, and then, with every mass set to 25 u, melted the middle of the stack at 5000 K, held it at 3200 K for 4.5 ps, cooled it to 1400 K in 9 ps and then to 100 K, and relaxed it. r²SCAN at 500 eV (PAW, Γ point, dipole correction) then relaxed it for up to 12 steps, towards 0.12 eV/Å. Atoms tagged 0 stayed where the potentials put them, and those tagged 2 moved as one body. The undoped stacks' and crystalline oxides' values were calculated beforehand in the DFT code, with the same PAW files. A threshold shift is the vacuum step of a blank, which is the same stack with a layer of HfO₂, less this stack's.", "check_against_measurements": "This method missed its check: for six elements, differences between mean shifts were 0.32 V off, where 0.25 was allowed and predicting no change gives 0.44. That supports a large change's direction, and not its size. The other quantities are unchecked. No measured shift was compared for Mo.", "limits": "There is no silicon channel, gate metal or fixed charge, and the layer was put at the interface by hand. The potentials have no explicit long-range electrostatics. PET-MAD's energies favour large dipoles more than r²SCAN's do, so it probably exaggerates differences between layers. The slab's free faces can set its gap. The melt's height is fixed by an assumed volume for each oxide, which the added thickness mostly repeats.", "note": "This is one small glass. Its step scatters from glass to glass by 0.6 to 1.2 V, depending on the layer, so only the mean of many is a prediction. A state's shares are as the DFT code divides it among the atoms, and another division would give other shares.", "zero_of_the_shifts": "The blank only adds HfO₂ to HfO₂, which should shift nothing, yet its vacuum step lies 0.26 ± 0.05 V from that of the stack with no layer, for an unknown cause. So the zero of these shifts is unsure by about that much, and those from the blank were mostly more negative than the measured ones.", "threshold_shift_of_all_cells_V": {"mean": -0.42, "standard_error": 0.08, "cells": 127, "mean_from_the_stack_with_no_layer": -0.156}, "r2SCAN": {"vacuum_step_hafnia_less_silica_eV": -0.383, "slab_gap_eV": 2.28, "highest_filled_state_shares": {"O": 0.94, "Si": 0.0, "Hf": 0.06, "Mo": 0.0, "Ta": 0.0}, "lowest_empty_state_shares": {"O": 0.41, "Si": 0.02, "Hf": 0.0, "Mo": 0.56, "Ta": 0.01}, "threshold_shift_V": -1.307, "largest_force_left_eV_per_angstrom": 0.098, "dopants": {"Mo": {"effective_coordination_number": 3.59, "oxygen_bond_angstrom": 1.767, "share_of_its_oxygens_on_Si": 0.22, "share_of_its_oxygens_on_Hf": 0.35}, "Ta": {"effective_coordination_number": 5.94, "oxygen_bond_angstrom": 1.995, "share_of_its_oxygens_on_Si": 0.15, "share_of_its_oxygens_on_Hf": 0.85}}, "Si_O_Si_bridges": 44, "oxygens_on_one_Si": 9, "O_O_bonds": 0}, "structure_from_the_learned_potentials": {"cell_angstrom": [10.5, 10.5, 31.0], "elements": "O O O O O O O O O Si O O Si Si O Si Si Si O O O O O O O Si O O O O O Si O O O O O O O O O O Si Si Si O Si O O O Si O O O Si Si O O Si Si Si O Si O Si Si O O Si O Si Si O Hf O O O O O O O Hf Hf O O O Hf Hf O Hf O O O Hf Hf O Hf O O O Hf O O O O O O Hf O O O O Hf O O Hf O Hf Hf O O O O Hf O Hf O O O O O Hf O Hf Hf O Hf Hf O Hf O Hf O O Mo O O O O O O Ta O O O O O Mo O O O Ta O Mo O Mo O O O O O O Mo O Mo", "tags": "1001000100101011101011011101100011011110001100100000001011101111101100002221211212211121211222111111121212112122211111221221121112222212212221221111111111111111111111111111111", "positions_angstrom": [[2.168, 2.694, 10.335], [7.977, 2.748, 7.108], [0.426, 9.484, 7.69], [2.829, 0.789, 17.381], [2.584, 2.646, 5.98], [4.185, 0.449, 6.442], [9.515, 9.741, 5.504], [1.547, 5.776, 10.017], [2.039, 4.202, 8.007], [7.746, 1.691, 8.303], [10.326, 10.046, 12.815], [6.371, 1.012, 7.847], [2.414, 1.187, 9.743], [0.568, 9.525, 6.064], [0.529, 2.67, 17.588], [5.294, 5.089, 9.908], [1.546, 6.103, 11.574], [9.56, 9.828, 8.478], [6.279, 10.251, 10.542], [1.297, 8.131, 5.566], [8.66, 6.35, 10.24], [3.926, 0.623, 9.954], [8.597, 4.931, 5.866], [8.493, 8.344, 11.972], [7.472, 2.064, 9.876], [1.903, 3.097, 11.909], [0.085, 3.268, 6.478], [5.457, 3.612, 16.405], [5.5, 6.321, 10.959], [8.351, 9.051, 7.722], [9.152, 0.88, 8.308], [5.559, 10.349, 7.1], [3.344, 2.793, 12.608], [0.278, 7.118, 11.68], [2.138, 6.81, 7.742], [1.44, 0.237, 10.687], [9.715, 8.944, 9.862], [5.427, 4.098, 13.372], [1.415, 4.616, 12.241], [9.245, 4.48, 8.45], [2.243, 1.184, 8.133], [7.773, 6.522, 7.818], [9.444, 7.652, 10.852], [4.457, 7.351, 11.662], [9.147, 3.828, 6.942], [1.614, 5.299, 5.684], [4.873, 3.103, 12.215], [8.038, 7.598, 5.481], [1.598, 0.23, 5.731], [6.657, 4.666, 9.077], [1.607, 3.85, 6.488], [4.051, 5.562, 9.0], [10.165, 6.702, 6.846], [6.602, 9.758, 5.96], [6.94, 1.124, 11.097], [1.216, 6.734, 6.407], [0.812, 2.041, 12.472], [7.784, 9.53, 14.021], [4.883, 9.818, 9.851], [2.69, 1.112, 6.563], [2.358, 5.434, 18.099], [2.991, 6.734, 12.024], [8.739, 9.778, 12.689], [4.22, 8.617, 10.7], [1.08, 0.433, 12.292], [8.066, 5.465, 8.998], [4.86, 3.809, 10.769], [8.196, 0.612, 11.96], [8.619, 6.443, 6.445], [5.19, 9.317, 8.331], [2.451, 5.576, 8.755], [8.099, 9.102, 6.111], [5.563, 3.952, 23.702], [4.093, 7.453, 25.089], [2.797, 2.206, 25.464], [6.152, 6.33, 17.906], [5.24, 9.202, 25.515], [6.917, 5.826, 21.813], [8.336, 2.39, 17.961], [8.092, 3.954, 23.512], [6.518, 3.964, 20.018], [6.679, 5.702, 23.993], [1.429, 2.206, 23.989], [1.672, 2.197, 21.779], [1.624, 5.621, 21.879], [9.426, 5.652, 21.676], [1.43, 9.204, 23.987], [0.279, 5.773, 20.168], [10.491, 2.202, 25.516], [2.888, 0.613, 21.411], [7.237, 9.694, 18.036], [2.798, 9.207, 25.462], [2.796, 5.708, 25.463], [4.093, 0.452, 25.092], [8.225, 3.916, 21.309], [4.188, 5.422, 21.347], [5.567, 2.097, 20.325], [9.307, 4.434, 19.497], [0.586, 5.508, 17.95], [9.466, 10.183, 19.595], [6.023, 9.279, 19.864], [2.843, 7.454, 23.505], [1.904, 9.205, 21.884], [5.238, 5.702, 25.515], [1.896, 10.342, 19.722], [8.047, 5.705, 25.468], [6.933, 2.221, 21.92], [3.777, 2.571, 17.406], [0.313, 3.955, 23.703], [7.115, 7.498, 19.845], [0.314, 7.455, 23.702], [10.491, 9.204, 25.515], [9.344, 7.454, 25.095], [4.586, 0.131, 20.435], [9.371, 2.28, 21.271], [5.751, 5.9, 20.006], [7.05, 0.668, 19.955], [2.533, 9.396, 17.875], [4.092, 3.952, 25.093], [8.093, 0.454, 23.51], [7.023, 9.23, 21.761], [8.049, 2.206, 25.47], [8.094, 7.453, 23.51], [2.914, 3.806, 21.265], [4.73, 7.833, 20.657], [6.68, 2.204, 23.995], [1.985, 4.709, 19.627], [5.03, 10.324, 14.148], [9.754, 7.535, 19.912], [2.843, 0.454, 23.506], [5.565, 0.454, 23.703], [9.346, 0.453, 25.093], [0.314, 0.454, 23.699], [1.428, 5.706, 23.989], [3.073, 7.168, 21.464], [5.24, 2.203, 25.519], [6.681, 9.204, 23.992], [8.482, 0.552, 21.382], [5.567, 7.453, 23.701], [9.343, 3.953, 25.096], [8.049, 9.206, 25.467], [8.32, 7.454, 21.449], [2.84, 3.954, 23.508], [10.49, 5.704, 25.517], [9.199, 9.229, 17.715], [0.964, 1.049, 15.333], [2.358, 0.058, 13.235], [5.791, 8.303, 15.817], [5.894, 1.866, 12.078], [5.28, 7.802, 13.022], [4.498, 8.767, 18.182], [0.468, 9.097, 20.325], [4.213, 2.267, 21.815], [9.244, 4.213, 16.159], [4.008, 5.785, 18.711], [6.927, 1.2, 15.84], [7.146, 5.479, 15.1], [2.528, 0.516, 15.096], [1.714, 7.492, 20.006], [2.705, 9.324, 15.827], [3.617, 1.916, 15.308], [4.617, 7.053, 17.253], [4.468, 6.091, 15.485], [7.242, 1.104, 17.489], [8.854, 7.818, 16.861], [9.922, 3.94, 17.678], [2.602, 6.99, 17.357], [3.784, 2.869, 19.454], [2.759, 4.222, 17.091], [9.186, 0.061, 16.623], [0.55, 8.96, 18.097], [5.588, 1.631, 18.124], [5.635, 4.766, 15.095], [9.729, 9.256, 21.818], [6.024, 8.977, 14.249]]}, "structure_after_r2SCAN": {"cell_angstrom": [10.5, 10.5, 31.0], "elements": "O O O O O O O O O Si O O Si Si O Si Si Si O O O O O O O Si O O O O O Si O O O O O O O O O O Si Si Si O Si O O O Si O O O Si Si O O Si Si Si O Si O Si Si O O Si O Si Si O Hf O O O O O O O Hf Hf O O O Hf Hf O Hf O O O Hf Hf O Hf O O O Hf O O O O O O Hf O O O O Hf O O Hf O Hf Hf O O O O Hf O Hf O O O O O Hf O Hf Hf O Hf Hf O Hf O Hf O O Mo O O O O O O Ta O O O O O Mo O O O Ta O Mo O Mo O O O O O O Mo O Mo", "tags": "1001000100101011101011011101100011011110001100100000001011101111101100002221211212211121211222111111121212112122211111221221121112222212212221221111111111111111111111111111111", "positions_angstrom": [[2.192, 2.697, 10.347], [7.977, 2.748, 7.108], [0.426, 9.484, 7.69], [2.951, 0.73, 17.36], [2.584, 2.646, 5.98], [4.185, 0.449, 6.442], [9.515, 9.741, 5.504], [1.566, 5.781, 10.025], [2.039, 4.202, 8.007], [7.746, 1.691, 8.303], [10.345, 10.06, 12.829], [6.371, 1.012, 7.847], [2.422, 1.191, 9.752], [0.568, 9.525, 6.064], [0.734, 2.564, 17.718], [5.295, 5.094, 9.914], [1.566, 6.106, 11.587], [9.56, 9.828, 8.478], [6.289, 10.254, 10.532], [1.297, 8.131, 5.566], [8.668, 6.354, 10.233], [3.938, 0.63, 9.94], [8.597, 4.931, 5.866], [8.516, 8.353, 11.969], [7.466, 2.079, 9.864], [1.944, 3.098, 11.93], [0.085, 3.268, 6.478], [5.581, 3.536, 16.392], [5.504, 6.328, 10.958], [8.351, 9.051, 7.722], [9.152, 0.88, 8.308], [5.559, 10.349, 7.1], [3.39, 2.806, 12.619], [0.291, 7.113, 11.675], [2.138, 6.81, 7.742], [1.456, 0.246, 10.704], [9.724, 8.937, 9.852], [5.515, 4.103, 13.366], [1.457, 4.619, 12.242], [9.245, 4.48, 8.45], [2.243, 1.184, 8.133], [7.773, 6.522, 7.818], [9.46, 7.651, 10.854], [4.473, 7.368, 11.667], [9.147, 3.828, 6.942], [1.614, 5.299, 5.684], [4.919, 3.114, 12.23], [8.038, 7.598, 5.481], [1.598, 0.23, 5.731], [6.657, 4.666, 9.077], [1.607, 3.85, 6.488], [4.051, 5.562, 9.0], [10.165, 6.702, 6.846], [6.602, 9.758, 5.96], [6.956, 1.126, 11.086], [1.216, 6.734, 6.407], [0.858, 2.044, 12.5], [7.772, 9.578, 13.983], [4.887, 9.823, 9.853], [2.69, 1.112, 6.563], [2.46, 5.373, 18.103], [3.01, 6.748, 12.029], [8.761, 9.793, 12.676], [4.223, 8.618, 10.688], [1.117, 0.436, 12.323], [8.066, 5.465, 8.998], [4.878, 3.815, 10.778], [8.241, 0.611, 11.902], [8.619, 6.443, 6.445], [5.19, 9.317, 8.331], [2.451, 5.576, 8.755], [8.099, 9.102, 6.111], [5.656, 3.89, 23.713], [4.186, 7.391, 25.1], [2.89, 2.144, 25.475], [6.232, 6.286, 17.917], [5.332, 9.14, 25.526], [7.006, 5.765, 21.827], [8.498, 2.251, 17.988], [8.185, 3.892, 23.523], [6.617, 3.908, 20.029], [6.772, 5.64, 24.003], [1.522, 2.144, 24.0], [1.767, 2.136, 21.779], [1.706, 5.56, 21.875], [9.514, 5.581, 21.672], [1.523, 9.142, 23.998], [0.369, 5.708, 20.167], [10.584, 2.14, 25.527], [2.978, 0.562, 21.422], [7.35, 9.593, 18.053], [2.891, 9.145, 25.472], [2.889, 5.646, 25.474], [4.186, 0.39, 25.103], [8.322, 3.842, 21.327], [4.272, 5.361, 21.354], [5.658, 2.042, 20.336], [9.417, 4.325, 19.512], [0.684, 5.409, 17.944], [9.572, 10.129, 19.594], [6.103, 9.209, 19.896], [2.936, 7.392, 23.515], [1.987, 9.142, 21.882], [5.331, 5.64, 25.525], [1.996, 10.284, 19.722], [8.14, 5.643, 25.479], [7.022, 2.147, 21.918], [3.886, 2.523, 17.407], [0.406, 3.893, 23.713], [7.201, 7.432, 19.869], [0.407, 7.393, 23.712], [10.584, 9.142, 25.526], [9.437, 7.392, 25.105], [4.681, 0.079, 20.449], [9.463, 2.206, 21.316], [5.837, 5.836, 20.033], [7.148, 0.613, 19.932], [2.62, 9.343, 17.877], [4.185, 3.89, 25.103], [8.186, 0.392, 23.521], [7.116, 9.181, 21.758], [8.142, 2.144, 25.48], [8.187, 7.391, 23.521], [3.001, 3.747, 21.271], [4.812, 7.776, 20.687], [6.773, 2.142, 24.005], [2.094, 4.664, 19.628], [4.992, 10.354, 14.181], [9.846, 7.469, 19.929], [2.936, 0.392, 23.517], [5.658, 0.392, 23.713], [9.438, 0.391, 25.104], [0.407, 0.392, 23.709], [1.521, 5.644, 23.999], [3.154, 7.104, 21.48], [5.332, 2.141, 25.53], [6.774, 9.142, 24.003], [8.573, 0.481, 21.39], [5.66, 7.391, 23.712], [9.436, 3.891, 25.107], [8.141, 9.144, 25.478], [8.412, 7.382, 21.468], [2.933, 3.892, 23.519], [10.583, 5.642, 25.528], [9.302, 9.119, 17.716], [1.021, 1.033, 15.373], [2.388, 0.046, 13.259], [5.814, 8.324, 15.811], [5.922, 1.861, 12.079], [5.295, 7.847, 13.012], [4.581, 8.715, 18.197], [0.561, 9.036, 20.334], [4.301, 2.214, 21.815], [9.44, 3.972, 16.173], [4.103, 5.748, 18.716], [7.034, 1.056, 15.91], [7.317, 5.373, 15.134], [2.584, 0.498, 15.136], [1.81, 7.43, 20.004], [2.735, 9.284, 15.836], [3.648, 1.928, 15.314], [4.703, 7.004, 17.257], [4.628, 6.051, 15.478], [7.346, 1.0, 17.565], [8.991, 7.686, 16.887], [10.075, 3.79, 17.725], [2.699, 6.927, 17.35], [3.874, 2.822, 19.454], [2.889, 4.182, 17.082], [9.321, -0.101, 16.584], [0.649, 8.868, 18.124], [5.696, 1.602, 18.141], [5.781, 4.714, 15.11], [9.822, 9.181, 21.834], [6.017, 9.026, 14.251]]}, "run_times": ["melt and quench of 2 cells with the learned potential PET-MAD, 64 runs (175 atoms): 2,414 to 6,155 s each on 4 vCPUs (AMD EPYC, Intel Xeon).", "r²SCAN relaxation, 128 runs (175 atoms): 132 to 1,248 s each on 16 vCPUs (AMD EPYC, Intel Xeon).", "HSE06 single point, 4 runs (175 atoms): 655 to 1,782 s each on 16 vCPUs (AMD EPYC, Intel Xeon)."]}